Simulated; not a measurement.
{"formula": "Ba2Ca2Bi2S", "space_group": "I4/mmm", "property": "infrared spectrum", "method": {"name": "r²SCAN+rVV10, from the harmonic vibrations at Γ and the Born charges, with the response to a field in r²SCAN", "program": "dft", "known_error": "In our tests of r²SCAN on 200 measured infrared and Raman lines of 41 crystals, half of the frequencies were within 1.6% and nine in ten within 7%, soft ones worst, but no intensity was compared with a measurement."}, "notes": ["By symmetry, the optical modes are 2A1g + 2Eg, seen in Raman spectra alone; 3A2u + 4Eu, seen in infrared spectra alone; and B2u, seen in neither.", "The lines are at their harmonic, transverse frequencies. Stability away from Γ wasn't calculated. Only some are described one by one, mostly the strongest. Intensities are areas, averaged over directions and for a mole of the formula as it's written. A relative one has the largest as 100, and is null where symmetry forbids the line. Brackets give the direction of the field that is absorbed. Only the main shares of the kinetic energy are given. A line with no motion named may still stretch bonds.", "The remaining notes are on the crystal's structure and ground state.", "The ground state's two gaps alone don't show whether spin–orbit coupling has inverted the bands.", "Without spin–orbit coupling, the gap in r²SCAN+rVV10 of a compound of Pb, Bi or Po can be far wider than the real one, as it is in PbTe and Bi₂Te₃.", "With spin–orbit coupling a gap in r²SCAN+rVV10 is usually too narrow, unless the bands are inverted, so it needn't be nearer the real one than the gap without."], "caution": "Some of these results are doubtful; see the notes after them.", "structure": {"cell": {"a": 5.262, "c": 18.176}, "sites": [["Ba", "4e", 0, 0, 0.173], ["Ca", "4c", 0, 0.5, 0], ["Bi", "4e", 0, 0, 0.373], ["S", "2a", 0, 0, 0]], "relaxed_in": "r²SCAN+rVV10", "starting_structure": "a calculated one from the Alexandria database"}, "values": {"infrared_active_lines": 7, "strongest_line_cm-1": 378, "its_intensity_km_per_mol": 778, "total_intensity_km_per_mol": 2324, "highest_polar_longitudinal_frequency_cm-1": 389, "lines": [{"frequency_cm-1": 46, "symmetry": "Eg", "relative_intensity": null, "raman_active": true, "kinetic_energy": "Bi 78%, Ba 22%"}, {"frequency_cm-1": 52, "symmetry": "Eu (⊥ c)", "relative_intensity": 38, "raman_active": false, "kinetic_energy": "Ba 65%, Bi 31%"}, {"frequency_cm-1": 83, "symmetry": "A2u (∥ c)", "relative_intensity": 26, "raman_active": false, "kinetic_energy": "Bi 47%, Ba 45%"}, {"frequency_cm-1": 89, "symmetry": "Eu (⊥ c)", "relative_intensity": 45, "raman_active": false, "kinetic_energy": "Ca 75%, Bi 16%"}, {"frequency_cm-1": 142, "symmetry": "Eu (⊥ c)", "relative_intensity": 39, "raman_active": false, "kinetic_energy": "Ca 65%, S 34%"}, {"frequency_cm-1": 153, "symmetry": "A2u (∥ c)", "relative_intensity": 7, "raman_active": false, "kinetic_energy": "Ca 80%, Ba 18%"}, {"frequency_cm-1": 191, "symmetry": "A2u (∥ c)", "relative_intensity": 43, "raman_active": false, "kinetic_energy": "S 94%"}, {"frequency_cm-1": 378, "symmetry": "Eu (⊥ c)", "relative_intensity": 100, "raman_active": false, "kinetic_energy": "S 53%, Ca 47%", "motion": "stretches Ca–S"}], "all_absorbing_lines_cm-1": [52, 83, 89, 142, 153, 191, 378], "their_relative_intensities": [38, 26, 45, 39, 7, 43, 100]}, "ground_state": {"method": "r²SCAN+rVV10", "program": "dft", "energy_above_hull_meV_per_atom": 0, "magnetic_order": "none"}, "notes_on_the_results": {"notes": ["The Born charges, as means over directions and each element's atoms, are 2.61 for Ba, 2.32 for Ca, −3.36 for Bi and −3.14 for S.", "Spin–orbit coupling more than halves the gap in r²SCAN+rVV10, so these values, which leave it out, may be far off."]}, "run_times": {"this_property": ["r²SCAN+rVV10 finite-difference Γ-point phonons with their ground state (7 atoms, 147 k-points): 2.6 min on 16 vCPUs (AMD EPYC).", "r²SCAN DFPT permittivity and Born charges with their ground state (7 atoms, 147 k-points, 1,872-point k-mesh for the field's response in a reduced basis): 16 min on 16 vCPUs (AMD EPYC).", "Together these used 5.0 vCPU-hours."]}}